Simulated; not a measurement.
{"formula": "Ti3NbO8", "space_group": "C2/m", "property": "band gap", "method": {"name": "HSE06, without phonons or spin–orbit coupling", "program": "dft", "known_error": "In our tests on seven magnetic oxides of Ti or V, HSE06's gap was 0.9 to 2.2 eV wider than the measured one."}, "notes": ["Whether the gap is direct is judged in the zone of the magnetic cell, which is twice as large as the crystal's primitive cell and folds its bands.", "HSE06 can hold up moments and open a false gap in a compound that is really a metal, as many with one d electron or a mixed valence are.", "The remaining notes are on the crystal's structure and ground state.", "r²SCAN+U can choose the wrong magnetic order, or give one to a crystal that really has none.", "A U can give moments to a compound with one d electron that really has none, as it does the metal SrVO₃, and VO₂, whose ions really pair."], "values": {"band_gap_eV": 1.04, "gap_type": "indirect", "least_direct_gap_eV": 1.1, "sizes_of_the_largest_moments_within_atomic_spheres_μB": {"Ti": 0.61}}, "structure": {"cell": {"a": 18.656, "b": 6.01, "c": 4.665, "beta": 90.37}, "sites": [["Ti", "4e", 0.25, 0.25, 0], ["Ti", "4g", 0, 0.2426, 0], ["Ti", "4i", 0.1262, 0, 0.5067], ["Nb", "4i", 0.3761, 0, 0.5051], ["O", "4i", 0.0479, 0, 0.1942], ["O", "4i", 0.2009, 0, 0.8111], ["O", "4i", 0.2977, 0, 0.1961], ["O", "4i", 0.4514, 0, 0.8051], ["O", "8j", 0.0744, 0.2593, 0.705], ["O", "8j", 0.1758, 0.2581, 0.2982]], "relaxed_in": "r²SCAN+U (U = 1.4 eV on Ti)", "starting_structure": "a calculated one from the Alexandria database"}, "ground_state": {"method": "r²SCAN+U", "program": "dft", "energy_above_hull_meV_per_atom": 6, "band_gap_eV": 0.37, "magnetic_order": "antiferromagnetic"}, "run_times": {"this_property": ["HSE06 single point with band energies (48 atoms, 18 k-points, bands at 9 k-points, spin-polarised): 2.0 min on 32 vCPUs (AMD EPYC)."]}}